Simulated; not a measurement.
{"formula": "Zr3GeO8", "space_group": "I-42m", "property": "point defect", "of": {"defect": "interstitial H"}, "method": {"name": "r²SCAN supercell at one k-point, searched from several starting structures in PBEsol, corrected for its size, and set against HSE06's band edges, with the energies of the states that are stable or nearly so from a larger supercell of 144 atoms", "program": "VASP 6.6.1, with our DFT code for the band edges and the permittivity, and pydefect 0.10.1 for the correction", "known_error": "Hydrogen's levels were 0.07 eV from measured ones on average in eight semiconductors, though in wide gaps it came out deep where a shallow state is also seen; formation energies were 0.5 eV off for Schottky and Frenkel pairs, nearly all in halides, and a like calculation of neutral oxygen vacancies was 0.8 eV off; those tests had no larger supercell."}, "notes": ["Charges from +1 to −1 were calculated, in a supercell of 60 atoms whose images lie 9.5 Å apart. There, at one mean-value k-point, away from Γ, VASP relaxed 17 defect structures with PBEsol, and then, with r²SCAN, the best at each charge that the defect held. A relaxation stops, often at its first step in the second functional, once it is predicted to gain under 4 meV more in the first or 8 meV in the second, and that gain is counted. One that runs out of steps may have up to 50 meV left. The size correction (after Kumagai and Oba) uses a static permittivity of 16 to 27 by axis.", "Only its likeliest places were calculated, so a lower one may have been missed. Only the nearest neighbours are listed, so longer bonds may be left out. HSE06 often makes so wide a gap too narrow, by a few tenths of an eV or, in the widest, by over 2 eV, so levels may lie further from one edge or both than is given, and one just inside the true gap may be missed. The edges' error also passes into the formation energies of charged states, and of those with a shallow or localised carrier.", "The remaining notes are on the crystal's structure and ground state.", "The gap in r²SCAN is typically 20 to 30% too narrow, by our tests."], "caution": "Some of these results are doubtful; see the notes after them.", "structure": {"cell": {"a": 5.015, "c": 10.493}, "sites": [["Zr", "2a", 0, 0, 0], ["Zr", "4d", 0, 0.5, 0.25], ["Ge", "2b", 0, 0, 0.5], ["O", "8i", 0.1961, 0.1961, 0.1598], ["O", "8i", 0.2132, 0.2132, 0.4113]], "relaxed_in": "r²SCAN", "starting_structure": "a measured one from the Crystallography Open Database"}, "values": {"host_band_gap_eV": 5.72, "stable_charges": [1, -1], "transition_levels": [{"charges": "+1/-1", "above_valence_band_eV": 4.19, "below_conduction_band_eV": 1.53}], "formation_energy_with_fermi_level_at_valence_band_top_eV": {"+1": -1.75, "-1": 6.64}, "formation_energy_with_fermi_level_in_mid_gap_eV": 1.11, "growth_for_these_energies": {"favours_the_defect": "most", "chemical_potentials_from_elements_at_0_K_eV": {"H": -0.71}, "in_equilibrium_with": ["H₂ gas at 1000 K and 1 bar"]}}, "ground_state": {"method": "r²SCAN", "program": "our DFT code", "energy_above_hull_meV_per_atom": 2, "magnetic_order": "none"}, "notes_on_the_results": {"notes": ["Aligned by the mean electrostatic potential, HSE06's valence-band top lies 0.74 eV below r²SCAN's, and its conduction-band bottom 0.39 eV above r²SCAN's, whose gap is 4.60 eV with the supercell's settings. Unless it is said below, a deep level stays put while those edges move, so its depth changes by that edge's shift.", "With r²SCAN, VASP also relaxed the states that are stable or nearly so in a larger supercell, of 144 atoms whose images lie 11.9 Å apart, and corrected them likewise. That changed their energies by −0.02 eV at +1, −0.01 eV at 0 and +0.02 eV at −1. The results include those changes, while the structures and any other state's energy are the first cell's. Counting from the valence-band top, the first cell alone gave (+1/−1) at 4.17 eV.", "The level (+1/−1) takes more than one electron at once (negative U), and there the charge 0 lies 0.89 eV higher with its electron self-trapped (and its self-interaction taken out).", "At a charge of +1, it has 1 O at 1.01 Å. At a charge of −1, it has 2 Zr at 2.04 to 2.13 Å and 6 O at 2.08 to 2.45 Å.", "These further numbers aren't settled. The distortion that traps the electron costs 0.78 eV, so that its light would peak at 4.30 eV.", "With the Fermi level at the valence-band top, the formation energy is 3.33 eV at a charge of 0. By these runs that charge is never stable.", "H₂ is taken as no richer than at 1000 K and 1 bar, and all else is at 0 K. Steam and hydrogen's other gaseous compounds are counted only as solids at 0 K, so in a crystal that hydrogen reduces easily the true formation energy is higher. With the Fermi level less than 1.75 eV above the valence-band top its energy is below zero, so it would form until it had pushed the Fermi level back."]}, "run_times": {"this_property": ["Our DFT code, r²SCAN single point (12 atoms, 75 k-points): 4 s on 4 vCPUs (AMD EPYC 9R45).", "Our DFT code, HSE06 single point with band energies (12 atoms, 75 k-points, bands at 6 k-points): 53 s on 16 vCPUs (AMD EPYC).", "Our DFT code, r²SCAN single point with band energies (12 atoms, 147 k-points, bands at 4 k-points): 10 s on 4 vCPUs (Intel Xeon 6975P-C).", "Our DFT code, r²SCAN DFPT Γ-point phonons, permittivity and Born charges with their ground state (12 atoms, 75 k-points, 75-point k-mesh for the density and further k-points of its own for the field's response): 77 s on 4 vCPUs (Intel Xeon Platinum 8488C).", "pydefect, finite-size charge corrections, 27 runs: 2 to 3 s each on 4 vCPUs (Intel Xeon), summing to 55 s.", "Its runs, timed or not, include those on the perfect crystal, and any on an element, but not those behind its hull of competing phases."]}}